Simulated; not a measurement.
{"formula": "C9H9BrCuN5", "space_group": "P-1", "property": "refractive index and optical absorption", "method": {"name": "r²SCAN+rVV10 by independent particles, moved to HSE06's gap, without excitons, local fields, phonons or spin–orbit coupling", "program": "dft", "known_error": "In our tests on 54 crystals with direct gaps over 1.2 eV, it missed the refractive index measured below the gap by 3% on average, while Abbe numbers were about a quarter too high, and absorption near the edge was often only half the measured."}, "notes": ["Local fields would lower the index and the absorption most for light polarised perpendicular to its chains.", "The onsets share the error of HSE06's gap. In our tests on 80 compounds of Cu or Ag, HSE06 missed the measured gap by 0.35 eV on average, and was usually too narrow.", "The remaining notes are on the crystal's structure and ground state.", "r²SCAN binds monovalent Cu in halides too weakly against divalent Cu and the metal, by 0.3 to 0.5 eV for each Cu atom in our tests against measurement. So it makes the real CuCl, CuBr and CuI unstable, and halides with less Cu too stable.", "r²SCAN+rVV10 puts Cu's and Ag's filled d levels too high, so such a compound's gap is typically 0.6 to 1.1 eV too narrow, and can close."], "values": {"refractive_index_at_long_wavelengths": 1.83, "electronic_permittivity": 3.34, "refractive_index_at_589_nm": 1.88, "refractive_index_at_589_nm_by_polarisation": {"at 41° from b": 1.61, "at 28° from a": 1.93, "at 45° from c": 2.07}, "birefringence_at_long_wavelengths": 0.408, "birefringence_at_589_nm": 0.462, "abbe_number": 22, "onset_of_direct_absorption_at_1_per_μm_eV": 3.87, "onset_above_band_gap_eV": 0.28, "onset_of_direct_absorption_at_10_per_μm_eV": 4.61, "direct_absorption_at_589_nm_per_μm": 0, "efficiency_of_an_ideal_solar_cell_0.5_μm_thick_by_direct_absorption_percent": 0.3}, "structure": {"cell": {"a": 7.378, "b": 7.63, "c": 9.673, "alpha": 82.15, "beta": 76.39, "gamma": 85.82}, "sites": [["Cu", "2i", 0.1655, 0.3309, 0.3854], ["C", "2i", 0.079, 0.1447, 0.6661], ["C", "2i", 0.171, 0.8127, 0.928], ["C", "2i", 0.1919, 0.1122, 0.5205], ["C", "2i", 0.1982, 0.5874, 0.1309], ["C", "2i", 0.2798, 0.7183, 0.0241], ["C", "2i", 0.3648, 0.1825, 0.4604], ["C", "2i", 0.4447, 0.327, 0.8834], ["C", "2i", 0.4634, 0.7601, 0.016], ["C", "2i", 0.4626, 0.548, 0.2218], ["N", "2i", 0.0123, 0.2109, 0.0601], ["N", "2i", 0.0644, 0.0949, 0.1576], ["N", "2i", 0.0856, 0.9939, 0.7758], ["N", "2i", 0.2357, 0.942, 0.8246], ["N", "2i", 0.287, 0.5049, 0.2287], ["H", "2i", 0.0687, 0.8313, 0.333], ["H", "2i", 0.0576, 0.5475, 0.1395], ["H", "2i", 0.1288, 0.2587, 0.701], ["H", "2i", 0.1529, 0, 0.4776], ["H", "2i", 0.3014, 0.2995, 0.8881], ["H", "2i", 0.4264, 0.2665, 0.5176], ["H", "2i", 0.4595, 0.1267, 0.3717], ["H", "2i", 0.4696, 0.5217, 0.6976], ["H", "2i", 0.4676, 0.1413, 0.0677], ["Br", "2i", 0.1611, 0.6174, 0.5912]], "relaxed_in": "r²SCAN+rVV10", "starting_structure": "a measured one from the Crystallography Open Database"}, "ground_state": {"method": "r²SCAN+rVV10", "program": "dft", "energy_above_hull_meV_per_atom": 279, "magnetic_order": "none"}, "notes_on_the_results": {"notes": ["Every transition is moved up by 1.09 eV, which makes the least direct gap 3.59 eV, as in HSE06. That is also its band gap.", "The transition across r²SCAN+rVV10's least direct gap, at Γ, is weak: its Kane energy 2|p|²/m is 0.02 eV, as a mean over polarisations. The first transition at that point whose mean Kane energy is 1 eV or more lies 1.61 eV higher.", "Some polarisation reaches 1 per μm at 3.83 eV, and at 3.97 eV all of them do, a spread of 0.14 eV. The first polarisation lies at 31° from a and the last at 30° from b, 78° apart.", "Up to 11 eV, the mean ε₂, smoothed, has peaks of 4.1 at 5.2 eV, 4.0 at 5.6 eV and 3.2 at 7.6 eV."]}, "run_times": {"this_property": ["HSE06 single point with band energies (50 atoms, 18 k-points, bands at 7 k-points): 31 s on 32 vCPUs (AMD EPYC).", "r²SCAN+rVV10 single point with independent-particle optics, 2 runs (50 atoms, 40 k-points): 34 s (1 k-point for the optics, 71 empty bands) and 7.3 min (125 empty bands) on 16 vCPUs (AMD EPYC).", "Together these used 2.4 vCPU-hours."]}}